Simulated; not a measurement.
{"formula": "Li2Nb4O11", "space_group": "C2/m", "property": "infrared spectrum", "method": {"name": "r²SCAN+rVV10, from the harmonic vibrations at Γ and the Born charges, with the response to a field in r²SCAN", "program": "dft", "known_error": "In our tests of r²SCAN on 200 measured infrared and Raman lines of 41 crystals, half of the frequencies were within 1.6% and nine in ten within 7%, soft ones worst, but no intensity was compared with a measurement."}, "notes": ["By symmetry, the optical modes are 16Ag + 8Bg, seen in Raman spectra alone; and 8Au + 16Bu, seen in infrared spectra alone.", "Only a few kinds of bond are examined in naming a mode's motion, so it may also stretch others.", "The lines are at their harmonic, transverse frequencies, and a negative one is imaginary. Stability away from Γ wasn't calculated. Intensities are areas, averaged over directions and for a mole of the formula as it's written. A relative one has the largest as 100, and is null where symmetry forbids the line. Brackets give the direction of the field that is absorbed. Only the main shares of the kinetic energy are given.", "The remaining notes are on the crystal's structure and ground state.", "In a wide-gap oxide of Ti, V, Nb, Ta, Mo or W, the gap in r²SCAN+rVV10 is typically 0 to 15% below the measured edge of absorption, by our tests."], "caution": "Some of these results are doubtful; see the notes after them.", "structure": {"cell": {"a": 15.499, "b": 3.735, "c": 9.365, "beta": 124.78}, "sites": [["Li", "4i", 0.0991, 0, 0.7317], ["Nb", "4i", 0.1509, 0, 0.1342], ["Nb", "4i", 0.3667, 0, 0.57], ["O", "2a", 0, 0, 0], ["O", "4i", 0.1688, 0, 0.4166], ["O", "4i", 0.1685, 0, 0.9676], ["O", "4i", 0.3127, 0, 0.3338], ["O", "4i", 0.348, 0, 0.788], ["O", "4i", 0.4966, 0, 0.3301]], "relaxed_in": "r²SCAN+rVV10", "starting_structure": "a calculated one from the Materials Project"}, "values": {"infrared_active_lines": 24, "strongest_line_cm-1": null, "as_calculated_for_the_unstable_structure": {"strongest_line_cm-1": 554, "its_intensity_km_per_mol": 6036, "total_intensity_km_per_mol": 19634, "highest_polar_longitudinal_frequency_cm-1": 1029, "lines": [{"frequency_cm-1": -200, "symmetry": "Au (∥ b)", "relative_intensity": 11, "raman_active": false, "kinetic_energy": "Li 92%"}, {"frequency_cm-1": -198, "symmetry": "Bg", "relative_intensity": null, "raman_active": true, "kinetic_energy": "Li 95%"}, {"frequency_cm-1": 91, "symmetry": "Bu (⊥ b)", "relative_intensity": 3, "raman_active": false, "kinetic_energy": "O 81%"}, {"frequency_cm-1": 96, "symmetry": "Bg", "relative_intensity": null, "raman_active": true, "kinetic_energy": "Nb 75%, O 25%"}, {"frequency_cm-1": 109, "symmetry": "Ag", "relative_intensity": null, "raman_active": true, "kinetic_energy": "Nb 71%, O 22%"}, {"frequency_cm-1": 112, "symmetry": "Au (∥ b)", "relative_intensity": 0, "raman_active": false, "kinetic_energy": "O 62%, Nb 37%"}, {"frequency_cm-1": 117, "symmetry": "Bg", "relative_intensity": null, "raman_active": true, "kinetic_energy": "O 53%, Nb 46%"}, {"frequency_cm-1": 131, "symmetry": "Bu (⊥ b)", "relative_intensity": 17, "raman_active": false, "kinetic_energy": "Nb 70%, O 17%"}, {"frequency_cm-1": 133, "symmetry": "Au (∥ b)", "relative_intensity": 0, "raman_active": false, "kinetic_energy": "O 75%, Nb 25%"}, {"frequency_cm-1": 142, "symmetry": "Ag", "relative_intensity": null, "raman_active": true, "kinetic_energy": "Nb 65%, O 22%"}, {"frequency_cm-1": 149, "symmetry": "Ag", "relative_intensity": null, "raman_active": true, "kinetic_energy": "Li 57%, O 22%, Nb 21%"}, {"frequency_cm-1": 157, "symmetry": "Bu (⊥ b)", "relative_intensity": 13, "raman_active": false, "kinetic_energy": "Li 56%, O 26%, Nb 19%"}, {"frequency_cm-1": 174, "symmetry": "Ag", "relative_intensity": null, "raman_active": true, "kinetic_energy": "O 51%, Li 25%, Nb 24%"}, {"frequency_cm-1": 199, "symmetry": "Bg", "relative_intensity": null, "raman_active": true, "kinetic_energy": "O 71%, Nb 27%"}, {"frequency_cm-1": 208, "symmetry": "Au (∥ b)", "relative_intensity": 0, "raman_active": false, "kinetic_energy": "O 70%, Nb 30%"}, {"frequency_cm-1": 212, "symmetry": "Bu (⊥ b)", "relative_intensity": 2, "raman_active": false, "kinetic_energy": "Nb 50%, O 39%"}, {"frequency_cm-1": 212, "symmetry": "Bg", "relative_intensity": null, "raman_active": true, "kinetic_energy": "O 75%, Nb 25%"}, {"frequency_cm-1": 224, "symmetry": "Ag", "relative_intensity": null, "raman_active": true, "kinetic_energy": "Nb 51%, O 47%"}, {"frequency_cm-1": 226, "symmetry": "Bu (⊥ b)", "relative_intensity": 2, "raman_active": false, "kinetic_energy": "O 92%"}, {"frequency_cm-1": 231, "symmetry": "Au (∥ b)", "relative_intensity": 18, "raman_active": false, "kinetic_energy": "O 74%, Nb 23%"}, {"frequency_cm-1": 245, "symmetry": "Bg", "relative_intensity": null, "raman_active": true, "kinetic_energy": "O 83%"}, {"frequency_cm-1": 262, "symmetry": "Bu (⊥ b)", "relative_intensity": 25, "raman_active": false, "kinetic_energy": "O 68%, Nb 22%"}, {"frequency_cm-1": 269, "symmetry": "Au (∥ b)", "relative_intensity": 0, "raman_active": false, "kinetic_energy": "O 95%"}, {"frequency_cm-1": 270, "symmetry": "Ag", "relative_intensity": null, "raman_active": true, "kinetic_energy": "O 74%, Nb 23%"}, {"frequency_cm-1": 273, "symmetry": "Ag", "relative_intensity": null, "raman_active": true, "kinetic_energy": "O 82%, Nb 15%"}, {"frequency_cm-1": 273, "symmetry": "Bu (⊥ b)", "relative_intensity": 1, "raman_active": false, "kinetic_energy": "O 93%"}, {"frequency_cm-1": 294, "symmetry": "Ag", "relative_intensity": null, "raman_active": true, "kinetic_energy": "O 64%, Nb 32%"}, {"frequency_cm-1": 325, "symmetry": "Bu (⊥ b)", "relative_intensity": 3, "raman_active": false, "kinetic_energy": "O 94%"}, {"frequency_cm-1": 365, "symmetry": "Ag", "relative_intensity": null, "raman_active": true, "kinetic_energy": "O 92%"}, {"frequency_cm-1": 399, "symmetry": "Ag", "relative_intensity": null, "raman_active": true, "kinetic_energy": "O 80%, Nb 19%"}, {"frequency_cm-1": 435, "symmetry": "Bu (⊥ b)", "relative_intensity": 17, "raman_active": false, "kinetic_energy": "O 94%"}, {"frequency_cm-1": 469, "symmetry": "Bu (⊥ b)", "relative_intensity": 9, "raman_active": false, "kinetic_energy": "O 61%, Nb 23%, Li 16%"}, {"frequency_cm-1": 482, "symmetry": "Bu (⊥ b)", "relative_intensity": 4, "raman_active": false, "kinetic_energy": "O 83%, Li 17%"}, {"frequency_cm-1": 486, "symmetry": "Ag", "relative_intensity": null, "raman_active": true, "kinetic_energy": "O 89%"}, {"frequency_cm-1": 497, "symmetry": "Ag", "relative_intensity": null, "raman_active": true, "kinetic_energy": "O 68%, Li 19%"}, {"frequency_cm-1": 528, "symmetry": "Bu (⊥ b)", "relative_intensity": 1, "raman_active": false, "kinetic_energy": "Li 59%, O 33%", "motion": "stretches Li–O"}, {"frequency_cm-1": 554, "symmetry": "Au (∥ b)", "relative_intensity": 100, "raman_active": false, "kinetic_energy": "O 90%", "motion": "stretches Nb–O"}, {"frequency_cm-1": 566, "symmetry": "Ag", "relative_intensity": null, "raman_active": true, "kinetic_energy": "Li 57%, O 29%"}, {"frequency_cm-1": 571, "symmetry": "Bg", "relative_intensity": null, "raman_active": true, "kinetic_energy": "O 91%", "motion": "stretches Nb–O"}, {"frequency_cm-1": 660, "symmetry": "Au (∥ b)", "relative_intensity": 0, "raman_active": false, "kinetic_energy": "O 95%", "motion": "stretches Nb–O"}, {"frequency_cm-1": 688, "symmetry": "Bu (⊥ b)", "relative_intensity": 46, "raman_active": false, "kinetic_energy": "O 92%", "motion": "stretches Nb–O"}, {"frequency_cm-1": 689, "symmetry": "Bg", "relative_intensity": null, "raman_active": true, "kinetic_energy": "O 96%", "motion": "stretches Nb–O"}, {"frequency_cm-1": 744, "symmetry": "Ag", "relative_intensity": null, "raman_active": true, "kinetic_energy": "O 86%", "motion": "stretches Nb–O"}, {"frequency_cm-1": 806, "symmetry": "Bu (⊥ b)", "relative_intensity": 18, "raman_active": false, "kinetic_energy": "O 87%", "motion": "stretches Nb–O"}, {"frequency_cm-1": 889, "symmetry": "Bu (⊥ b)", "relative_intensity": 19, "raman_active": false, "kinetic_energy": "O 89%", "motion": "stretches Nb–O"}, {"frequency_cm-1": 903, "symmetry": "Ag", "relative_intensity": null, "raman_active": true, "kinetic_energy": "O 87%", "motion": "stretches Nb–O"}, {"frequency_cm-1": 986, "symmetry": "Bu (⊥ b)", "relative_intensity": 14, "raman_active": false, "kinetic_energy": "O 89%", "motion": "stretches Nb–O"}, {"frequency_cm-1": 990, "symmetry": "Ag", "relative_intensity": null, "raman_active": true, "kinetic_energy": "O 85%", "motion": "stretches Nb–O"}]}}, "ground_state": {"method": "r²SCAN+rVV10", "program": "dft", "energy_above_hull_meV_per_atom": 111, "magnetic_order": "none"}, "notes_on_the_results": {"notes": ["No line or strength counts as a value, since the structure is unstable.", "The Born charges, as means over directions and each element's atoms, are 1.35 for Li, 5.33 for Nb and −2.18 for O. A line's dipole needn't follow from the mean Born charges, since their principal values run from 3.48 to 7.11 for Nb and from −6.05 to −0.56 for O.", "An imaginary frequency means that in r²SCAN+rVV10 the crystal would distort along that vibration. Moving the atoms along the vibration at 200i cm⁻¹ would lower the space group to C2.", "The remaining notes are on the crystal's structure and ground state.", "Another structure of this formula, one from the Materials Project in space group C2/c, lies 56 meV per atom below the crystal."]}, "run_times": {"this_property": ["r²SCAN+rVV10 finite-difference Γ-point phonons with their ground state (17 atoms, 40 k-points): 3.5 min on 16 vCPUs (Intel Xeon).", "r²SCAN DFPT permittivity and Born charges with their ground state (17 atoms, 40 k-points, further k-points of its own for the field's response): 14 s on 16 vCPUs (AMD EPYC).", "Together these used 59 vCPU-minutes."]}}